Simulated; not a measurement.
{"formula": "NiMnSe4", "space_group": "P2/m", "property": "one free layer's structure and bands, and the energy to peel it off the crystal", "method": {"name": "r²SCAN+rVV10", "program": "dft", "known_error": "Layers with moments or a Hubbard U are all but untested against measurement, and in our tests of r²SCAN+rVV10 on others its exfoliation energies lay within the wide scatter of measurements for three crystals and 35% under the one measurement for a fourth, and of gapless layers only graphene has been compared, whose work function it put 0.3 eV too low."}, "notes": ["Energies are for each Å² that the layer has in the crystal.", "The layer's values leave out spin–orbit coupling.", "The free layer keeps the order of spins that it has within the crystal, and no other was tried.", "r²SCAN can give a metal moments that the real one lacks, so the layer's may be false, and so may the bands that it has with them.", "The shortest contact between the crystal's layers is Se–Se.", "The layer was relaxed with about 14 Å of vacuum between its images, keeping its symmetry, and wasn't tested for distortions or unstable vibrations. Its cell is converged to about 0.3% by its stress, with any steps made between relaxations in fixed cells.", "The space group and the ground state are the bulk crystal's, as are the sizes of the errors in the later notes, though their warnings about the method hold for the layer too.", "The remaining notes are on the crystal's structure and ground state.", "Without a U, r²SCAN+rVV10 can turn an insulating sulfide or selenide with moments into a metal, as r²SCAN did GaV₄S₈ in our tests, though most such metals had no gap in HSE06 either.", "r²SCAN+rVV10 can give a metal moments that are too large, or that the real one lacks, and can choose the wrong order."], "caution": "Some of these results are doubtful; see the notes after them.", "values": {"exfoliation_energy_meV_per_Å2": 23.3, "exfoliation_energy_meV_per_atom": 85, "layer_band_gap_eV": 0.0, "layer_states_at_fermi_level_per_eV_per_atom": 0.28, "layer_band_overlap_eV": 0.39, "layer_work_function_eV": 5.3, "layer_magnetic_order": "ferromagnetic", "layer_net_moment_μB_per_formula_unit": 2.8, "layer_thickness_between_outermost_nuclei_Å": 2.76, "layer_strain_when_freed_percent": {"least": -2.4, "greatest": -2.0}, "layer_spacing_in_the_crystal_Å": 5.35, "shortest_contact_between_layers_Å": 3.38}, "structure": {"free_layer": {"layer_group_in_its_standard_setting": "p2/m11", "cell": {"a": 3.487, "b": 6.015, "gamma": 90.0}, "columns": ["element", "x", "y", "height_Å", "moment_within_its_sphere_μB"], "atoms": [["Ni", 0.0, 0.0, 0.0, -0.04], ["Mn", 0.5, 0.5, 0.0, 3.09], ["Se", 0.0, 0.3265, -1.38, -0.09], ["Se", 0.5, 0.8416, -1.326, -0.06], ["Se", 0.5, 0.1584, 1.326, -0.06], ["Se", 0.0, 0.6735, 1.38, -0.09]], "relaxed_in": "r²SCAN+rVV10"}, "bulk_crystal": {"cell": {"a": 5.348, "b": 3.559, "c": 6.16, "beta": 90.33}, "sites": [["Ni", "1a", 0, 0, 0], ["Mn", "1f", 0, 0.5, 0.5], ["Se", "2m", 0.2529, 0, 0.328], ["Se", "2n", 0.2374, 0.5, 0.8439]], "relaxed_in": "r²SCAN+rVV10", "starting_structure": "a calculated one from the Alexandria database"}}, "ground_state": {"method": "r²SCAN+rVV10", "program": "dft", "energy_above_hull_meV_per_atom": 35, "magnetic_order": "ferromagnetic", "kind_of_order_is_decided_in_this_method": false}, "notes_on_the_results": {"notes": ["The layer's bands overlap only slightly, and the method makes gaps too narrow, so the real layer may have one.", "The remaining notes are on the crystal's structure and ground state.", "The magnetic order is undecided, since the lowest states are too close to rank with confidence."]}, "run_times": {"this_property": ["r²SCAN+rVV10 single point, 11 runs (6 atoms, spin-polarised): from 12 s (144 k-points, cell with vacuum) to 64 s (1,872 k-points) on 16 vCPUs (AMD EPYC), summing to 7.5 min.", "r²SCAN+rVV10 relaxation in a fixed cell, 5 runs (6 atoms, 144 k-points, spin-polarised, cell with vacuum): from 12 s (5 steps) to 21 s (4 steps) on 16 vCPUs (AMD EPYC), summing to 84 s.", "r²SCAN+rVV10 single point with band energies, 3 runs (6 atoms, 144 k-points, spin-polarised, cell with vacuum): from 12 s (bands at 30 k-points) to 22 s (bands at 40 k-points) on 16 vCPUs (AMD EPYC), summing to 56 s.", "Together these used 2.6 vCPU-hours."]}}